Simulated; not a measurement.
{"formula": "KNaSnS2", "space_group": "C2/m", "property": "Bader charges", "method": {"name": "r²SCAN+rVV10, with Bader's analysis of the density", "program": "our DFT code", "known_error": "In our tests on over 100 crystals, our DFT code's and VASP's mean charges of an element differed by 0.01 e in the median, and by about 0.3 e at most, in perchlorates, where our DFT code's match a calculation with all the electrons."}, "notes": ["Sites are numbered by element in the order of the structure's list, and are given only where an element's atoms differ by 0.05 e or more.", "A Bader charge is not an oxidation state: in a salt it's usually smaller, and in an alloy it also counts how the atoms share the space.", "Our own script averages the atoms' charges, and gives any maximum of the density on a bond between two like atoms of a non-metal or metalloid to those atoms.", "The values leave out spin–orbit coupling.", "The remaining notes are on the crystal's structure and ground state.", "The gap in r²SCAN+rVV10 is typically 20 to 30% too narrow, by our tests."], "caution": "The crystal's structure or ground state is in some doubt; see the notes after the results.", "structure": {"cell": {"a": 20.026, "b": 3.94, "c": 7.206, "beta": 103.07}, "sites": [["K", "4i", 0.0678, 0, 0.2871], ["Na", "4i", 0.2507, 0, 0.7324], ["Sn", "4i", 0.4017, 0, 0.2048], ["S", "4i", 0.161, 0, 0.9978], ["S", "4i", 0.3381, 0, 0.4555]], "relaxed_in": "r²SCAN+rVV10", "starting_structure": "a calculated one from the Alexandria database"}, "values": {"mean_charges_e": {"K": 0.79, "Na": 0.86, "Sn": 0.74, "S": -1.2}, "charges_of_unlike_sites_e": {"S1": -1.15, "S2": -1.25}, "mean_basin_volumes_Å3": {"K": 23.6, "Na": 9.5, "Sn": 35.6, "S": 34.9}}, "ground_state": {"method": "r²SCAN+rVV10", "program": "our DFT code", "energy_above_hull_meV_per_atom": 59, "magnetic_order": "none"}, "notes_on_the_results": {"notes": ["The remaining notes are on the crystal's structure and ground state.", "The crystal's relaxation moved far from the starting structure."]}, "run_times": {"this_property": ["Our DFT code, r²SCAN+rVV10 single point with Bader charges (10 atoms, 150 k-points): 11 s on 16 vCPUs (Intel Xeon)."]}}